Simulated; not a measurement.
{"material": "amorphous Y₀.₈Ta₀.₂O₁.₇ on Si₃Ge", "family": "amorphous insulators on silicon, germanium and other cubic channels", "design": {"channel": "Si3Ge", "host": "Y", "guest": "Ta", "share": 0.2, "nitrogen": 0}, "what": "band alignment of amorphous Y₀.₈Ta₀.₂O₁.₇ and Si₃Ge(001), as the mean of 10 stacks", "method": "A stack is periodic, with two abrupt interfaces on Si₃Ge(001), and has no native oxide, interlayer, hydrogen or fixed charge. The insulator has just enough extra anions to take the electrons of the faces' cut bonds. The channel is an unstrained, ordered cell of eight atoms, and not a random alloy. The insulator was melted and quenched between the faces by the learned potential PET-MAD, with every mass set to 25 u, under restraints that keep the channel whole, its back bonds free of anions, the anions apart and the film unpolarised. Then r²SCAN relaxed it for up to about eight steps at one k-point, with the channel's inner planes held, and lined up the two sides by the potentials at their atoms. The insulator's edges are medians over 6 cells of the glass alone, which PET-MAD quenched and r²SCAN relaxed. They are from PBE0 with 1/ε∞ of exact exchange, in one snapshot of PET-MAD's zero-point and 300 K vibrations. The channel's edges are HSE06's at r²SCAN's lattice, with the valence edge raised as spin–orbit coupling raises r²SCAN's. The code is our DFT code, but for the channel's lattice and spin–orbit shift and the glass's ε∞, which are VASP's. The optical permittivity is from r²SCAN in VASP.", "check_against_measurements": {"summary": "This method failed its check, against internal photoemission from one group on 12 channels and photoemission from seven groups on silicon. Between channels, a change in the insulator's conduction edge over the channel's valence edge was 0.68 eV off (root mean square), where 0.5 was allowed and predicting no change gives 0.70. A change of insulator was 0.69 eV off for electrons, against 0.64, and 0.87 for holes, against 0.92. Without silica, both were about twice as far off as predicting no change. Against internal photoemission, the conduction edges of insulators other than silica lay 0.5 eV too low on silicon, on average, and 0.5 eV too high on germanium. Barriers for holes were 0.7 eV too high on average, and Al₂O₃'s and HfO₂'s on silicon 0.9 to 2.3 eV too high. Nine of the alloy channels weren't compared, SiGe among them. The channel's gap, which the barrier for electrons subtracts, is unchecked, as are the density, the permittivity and the bonds.", "properties": {}}, "caveats": ["The potential feels no long-range field, and it sets where the ions near the interface end up, and so the interface's dipole. Melting eight pairs again in r²SCAN moved their mean barriers by up to 0.7 eV, and the standard errors leave that out.", "A stack has a gap if r²SCAN gives it over 0.3 eV at its one k-point. The others are averaged in, and the mean is unsound if they are the majority.", "By our own rule, a cell is partly crystallised if its cations' strongest Bragg peak is over half a perfect crystal's. Glassy ones have 0.15 to 0.4 of it, and some lie between.", "The hybrid's gaps of these glasses can miss those of real films by about 2 eV either way. Silica's is 9.9 eV against a measured 8.9 (Afanas'ev and Stesmans, 2000)."], "against_photoemission": "This very pair wasn't compared. In the check's Y₂O₃ on Si, the insulator's conduction edge over the channel's valence edge is 0.13 eV below the median of 2 series of measurements (whose values span 0.4 eV), and the barrier for holes is 0.14 eV below the median of 2 series of measurements (whose values span 0.8 eV). This design may miss by another amount.", "percent_of_stacks_with_a_gap": 100.0, "channel_gap_ev": 0.915, "values": {"electron_barrier_ev": 1.748, "hole_barrier_ev": 3.175, "insulator_gap_ev": 5.838, "density_g_cm3": 5.761, "optical_permittivity": 3.906}, "standard_errors_of_sampling": {"electron_barrier_ev": 0.118, "hole_barrier_ev": 0.112, "insulator_gap_ev": 0.098, "density_g_cm3": 0.06, "optical_permittivity": 0.036}, "standard_deviation_between_stacks_ev": 0.317, "with_the_glass_edges_from": {"r2scan": {"electron_barrier_ev": 1.136, "hole_barrier_ev": 2.172}, "hse06": {"electron_barrier_ev": 1.471, "hole_barrier_ev": 2.888}, "dielectric_dependent_pbe0_at_rest": {"electron_barrier_ev": 1.86, "hole_barrier_ev": 3.338}}, "partly_crystallised_but_counted_with_the_rest": {"stacks": "0 of 10", "cells_of_the_glass": "1 of 6"}, "definitions": "The barrier for holes is the channel's valence edge less the insulator's, and that for electrons is the insulator's conduction edge less the channel's. By our own rule, the glass's valence edge passes over one filled level for every 20 anions, which in oxides usually puts it 0.2 to 0.7 eV under the highest, and with nitrogen can put it further. Its conduction edge passes over up to as many empty levels that are spread over fewer than ten atoms.", "run_times": ["r²SCAN and HSE06 on the channel's crystal in our DFT code (8 atoms): 120 s on 16 vCPUs (Intel Xeon).", "melt, quench and vibrations of the glass with PET-MAD, 6 runs (97 atoms): 1,615 to 3,636 s each on 4 vCPUs (AMD EPYC).", "r²SCAN relaxation of the glass in our DFT code, 6 runs (97 atoms): 122 to 611 s each on 16 vCPUs (AMD EPYC, Intel Xeon).", "levels of the glass in our DFT code, once with HSE06 and twice with dielectric-dependent PBE0, 6 runs (97 atoms): 213 to 469 s each on 16 vCPUs (AMD EPYC, Intel Xeon).", "melt and quench of the insulator on the channel with PET-MAD, 10 runs (212 atoms): 648 to 1,425 s each on 16 vCPUs (AMD EPYC, Intel Xeon).", "r²SCAN relaxation of the stack in our DFT code, 10 runs (212 atoms): 119 to 615 s each on 16 vCPUs (AMD EPYC, Intel Xeon)."]}